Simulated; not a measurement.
{"formula": "Rb2PtNp3O12", "space_group": "R-3m", "property": "relaxed structure and formation energy", "method": {"name": "r²SCAN+U (U = 1 eV on Np)", "program": "dft", "known_error": "On 18 oxides and halides of Np and Pu in our tests, each left out of the fit of its elements' energies, it missed measured formation enthalpies by 0.04 eV per atom on average, but, partly against estimated enthalpies, it put some halides 0.05 to 0.27 too low."}, "notes": ["A learned potential took the relaxation's first steps, and DFT finished it. No distortion of lower symmetry was looked for, except any that an order of spins or orbitals brings, so the crystal may be unstable against one.", "The values with spin–orbit coupling rest on a further run, with no atom moved and the spins started along c. All the others leave it out.", "The hull is built from a list of measured and predicted phases of these elements, in the same method. Most of those were relaxed by a learned potential and then loosely by DFT, which in a few left the potential's cell as it was.", "The energies of the metals with a U, and of O₂, F₂ and Cl₂, each have a shift that is fitted to measured formation enthalpies.", "A label such as O1 counts that element's sites, in the structure's order.", "The formation energy is relative to bcc Rb, fcc Pt, Np's fitted energy and O₂'s fitted energy.", "Our list of phases has no other structure of this formula, so none was compared.", "The moments on neptunium are the spins alone, without the orbital moment, which opposes the spin and is usually as large or larger. The real moments on neptunium, and their order, may be quite different, or they may vanish.", "Neptunium has no stable isotope, so this crystal is radioactive.", "The formation energy isn't corrected for spin–orbit coupling.", "In our tests on NpO₂ and PuO₂, the gap in r²SCAN+U was 0.9 to 1.4 eV too narrow (against the measured gaps in McCleskey et al., J. Appl. Phys. 113, 013515, 2013).", "With spin–orbit coupling a gap in r²SCAN+U is usually too narrow, so it needn't be nearer the real one than the gap without.", "r²SCAN+U can choose the wrong magnetic order, or give one to a crystal that really has none."], "caution": "Some of these results are doubtful; see the notes after them.", "values": {"formation_energy_eV_per_atom": -2.426, "energy_above_hull_meV_per_atom": 39, "band_gap_eV": 1.48, "gap_is_direct": false, "least_direct_gap_eV": 1.51, "density_g_per_cm3": 6.75, "volume_Å3_per_atom": 17.35, "magnetic_order": "ferrimagnetic", "kind_of_order_is_decided_in_this_method": false, "net_moment_μB_per_formula_unit": 1.0, "band_gap_with_spin_orbit_eV": 1.26, "dimensions_of_bonding": 3, "is_polar": false, "nearest_neighbours_Å": {"Pt–O": 1.98, "Np–O": 1.99, "Rb–O": 3.29}, "neighbours": {"Rb": "9 O (3 at 3.29, 3 at 3.35 and 3 at 3.53 Å) [9 more O at 3.97 to 3.98 Å]", "Pt": "6 O at 1.98 Å [PtO₆ octahedron, angles 86 to 94°]", "Np": "6 O (2 at 1.99 and 4 at 2.10 Å) [NpO₆ octahedron]", "O1": "1 Pt at 1.98 Å, 1 Np at 1.99 Å and 1 Rb at 3.29 Å", "O2": "2 Np at 2.10 Å (137° apart) and 2 Rb at 3.35 and 3.53 Å"}, "shortest_distances_of_other_pairs_Å": {"Pt–Np": 3.72, "Np–Np": 3.9}, "lowest_mixture_of_other_formulas": [{"formula": "Rb2Np2O7", "space_group": "Imma", "share_of_atoms": 0.611, "formation_energy_eV_per_atom": -2.801, "structure_is_by_analogy": true}, {"formula": "NpO3", "space_group": "I4/mcm", "share_of_atoms": 0.222, "formation_energy_eV_per_atom": -2.846, "structure_is_by_analogy": true}, {"formula": "PtO2", "space_group": "Pnnm", "share_of_atoms": 0.167, "formation_energy_eV_per_atom": -0.724, "structure_is_from": "the Materials Project"}], "energy_above_that_mixture_meV_per_atom": 39}, "structure": {"cell": {"a": 7.801, "c": 17.779}, "sites": [["Rb", "6c", 0, 0, 0.3678], ["Pt", "3a", 0, 0, 0], ["Np", "9d", 0.5, 0, 0.5], ["O", "18h", 0.1235, 0.8765, 0.9402], ["O", "18h", 0.1274, 0.8726, 0.1943]], "relaxed_in": "r²SCAN+U (U = 1 eV on Np)", "before_relaxation": {"source": "a calculated one from the Alexandria database", "space_group": "R-3m", "cell": {"a": 7.848, "c": 18.1}, "sites": [["Rb", "6c", 0, 0, 0.3696], ["Pt", "3a", 0, 0, 0], ["Np", "9d", 0.5, 0, 0.5], ["O", "18h", 0.1233, 0.8767, 0.9392], ["O", "18h", 0.1274, 0.8726, 0.1936]]}}, "notes_on_the_results": {"notes": ["Through its 6 O, Pt shares corners with 6 Np. Through its 6 O, Np shares corners with 2 Pt and 4 Np (Np–O–Np 137°). That count leaves out Rb.", "The magnetic order is undecided, since the lowest states are too close to rank with confidence.", "The gap depends on the order: in r²SCAN+U and on the same k-points, another state, with opposed spins and no net moment, has a gap that is 0.08 eV wider.", "Occupations of the f shells' natural orbitals, out of 1 for each spin, with U = 1 eV on Np: Np, majority 1.00, 0.42, 0.33, 0.32, 0.17, 0.12 × 2 and minority 0.31, 0.24, 0.22, 0.16, 0.12, 0.11, 0.00. These 5f orbitals are found without spin–orbit coupling, which would mix them, so the real states are combinations of them.", "The electrons with a U may settle in several states, and this is the lowest that a search found in this cell.", "The band gap runs from the top of the valence bands at the zone-boundary point k = (0, 0, 1.5) in the minority spin to the bottom of the conduction bands at the zone-boundary point k = (0, 0, 1.5) in the other. The least direct gap within one spin lies at the zone-boundary point k = (0, 0, 1.5). Here k is in the reciprocal axes of the conventional cell."]}, "run_times": {"relaxation_and_ground_state": ["The learned potential PET-OMat, first guess at the structure, which DFT may not use (18 atoms): 7 s on 4 vCPUs (AMD EPYC).", "r²SCAN+U single point, 9 runs (18 atoms): from 28 s (3×3×3 k-mesh, light settings) to 76 s (3×3×3 k-mesh, spin-polarised, light settings) on 4 vCPUs (Intel Xeon), summing to 7.7 min.", "r²SCAN+U single point, 9 runs (spin-polarised): from 29 s (36 atoms, 25 k-points, light settings) to 9.3 min (36 atoms, 108 k-points) on 16 vCPUs (Intel Xeon), summing to 19 min.", "r²SCAN+U search for the lowest filling of the orbitals, 2 runs (18 atoms, 2×2×2 k-mesh, spin-polarised, light settings): 59 s to 3.0 min each on 4 vCPUs (Intel Xeon).", "r²SCAN+U relaxation (18 atoms, 3×3×3 k-mesh, spin-polarised, 6 steps): 78 s on 16 vCPUs (Intel Xeon).", "r²SCAN+U single point with band energies, 3 runs (18 atoms, spin-polarised): from 24 s (3×3×3 k-mesh, bands at 12 k-points) to 2.6 min (6×6×6 k-mesh, bands at 113 k-points) on 16 vCPUs (Intel Xeon), summing to 5.3 min.", "r²SCAN+U+SOC single point with band energies, 2 runs (18 atoms, 3×3×3 k-mesh): 3.5 min (bands at 12 k-points) and 11 min (with a search for the band edges over many further k-points) on 16 vCPUs (Intel Xeon).", "Together these used 11 vCPU-hours."]}}